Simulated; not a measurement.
{"material": "R-3 Mo₃Te₄(10-11) on P6₃/mmc Zr(10-10)", "family": "joints between two conductors", "design": {"substrate": "Zr", "film": "Mo3Te4", "fit": 1}, "method": "One abrupt interface between two stoichiometric slabs in vacuum, at 0 K, with the film strained to the substrate. Indices are on the axes of each space group's standard setting. Each crystal was relaxed beforehand in r²SCAN+rVV10 in VASP. The learned potential PET-MAD ranked its faces and endings, and with D3 chose the arrangement, and but for magnetic metals and some other magnets set the film's thinning and inner displacements and each slab's far face, which DFT holds as they are. r²SCAN+rVV10 in our DFT code (PAW, 480 eV, dipole correction) relaxed up to 6 Å on each side of the interface, and the same atoms of each slab alone, for up to three pairs of endings. The values are those of the pair with the highest work of separation less the cost of its two cuts, which is the potential's less what the bare slabs gain in DFT.", "check_against_measurements": {"summary": "The works were compared with published values for 30 pairs. The 6 pairs of solid elements, whose values rest on estimated surface energies, were 0.27 J/m² off (root mean square), but the 24 of a metal on a carbide, nitride or boride, mostly measured as liquid drops and then raised by 28% (the median by which the solid metals' calculated surface energies exceed their liquids' measured surface tensions), were 1.3 J/m² too high on average, and their differences hardly beat predicting none (1.15 against 1.26 J/m²). The work functions of 41 faces, nearly all of elements, were 0.31 eV off, and 0.11 eV too low on average. Works between other compounds, and the distance, are unchecked. About a fifth of the library was added after this comparison: most of its magnets, ordered alloys and semimetals, every crystal of over 24 atoms, and those with Pr, Nd or a noble gas.", "properties": {"work of separation": {"bar": "missed, with an error in a change of 1.18 J/m², against a bar of 0.45 and 1.44 for predicting no change", "least_change_taken_as_resolved": "1.45 J/m²"}, "contact potential": {"bar": "missed, with an error in a change of 0.41 eV, against a bar of 0.30 and 0.82 for predicting no change", "least_change_taken_as_resolved": "0.45 eV"}}}, "warnings": ["Nothing tests how far the two crystals would react in time, or whether this interface could be grown. Other faces, endings or oxygen contents can give very different values."], "substrate": {"formula": "Zr", "space_group": "P6_3/mmc", "lattice_lengths_A": [3.236, 3.236, 5.14], "face": "(10-10)", "cells_in_the_ending": 1, "outer_planes_before_relaxing": "Zr, Zr at 0.9 Å, Zr at 2.8 Å", "bare_work_function_eV": 3.79}, "film": {"formula": "Mo3Te4", "space_group": "R-3", "lattice_lengths_A": [10.278, 10.278, 11.773], "face": "(10-11)", "cells_in_the_ending": 1, "outer_planes_before_relaxing": "Te, MoTe at 0.8 Å, Te at 1.0 Å, MoTe at 2.0 Å", "on_the_relaxed_bare_face": "each element's outermost atom lies at a depth of 0.0 Å for Te and 1.0 Å for Mo", "note": "The lattice lengths are the unstrained crystal's, and the bare levels the strained film's.", "bare_work_function_eV": 5.02}, "fit": "2 cells of Mo₃Te₄(10-11) on 6 of Zr(10-10), with [10-1-2] along [1-210], in 99.8 Å² and 116 atoms; the film is strained by +0.0% and −1.3% in the plane and +0.5% along its normal", "values": {"work_of_separation_J_per_m2": 2.38, "shortest_distance_across_A": 2.75, "contact_potential_eV": 1.23}, "standard_errors": {}, "definitions": {"work_of_separation_J_per_m2": "The energy to part the interface into two relaxed slabs, with the film still strained.", "shortest_distance_across_A": "The shortest distance between an atom of the substrate and one of the film.", "contact_potential_eV": "The film's work function less the substrate's, on the bare faces that join."}, "search": ["the learned potential PET-MAD, with D3's dispersion, relaxed 32 placings, and has a work of separation of 2.49 J/m² for this one", "Zr ends, before relaxing and in one cell of its face, in Zr, Zr at 0.9 Å, Zr at 2.8 Å", "Mo₃Te₄ ends, before relaxing and in one cell of its face, in Te, MoTe at 0.8 Å, Te at 1.0 Å, MoTe at 2.0 Å"], "other_endings": [], "bonding": "shortest distance across 2.75 Å (Te–Zr, the film's atom first); contacts within 1.17 times their covalent radii and 0.7 Å of both atoms' shortest: Te–Zr 21.0 per nm² at 2.75–3.26 Å, Mo–Zr 6.0 per nm² at 2.91–3.41 Å", "structure": {"cell_A": [[9.709, 0.0, 0.0], [0.0, 10.28, 0.0], [0.0, 0.0, 40.32]], "symbols": "Zr Zr Zr Zr Zr Zr Zr Zr Zr Zr Zr Zr Zr Zr Zr Zr Zr Zr Zr Zr Zr Zr Zr Zr Zr Zr Zr Zr Zr Zr Zr Zr Zr Zr Zr Zr Zr Zr Zr Zr Zr Zr Zr Zr Zr Zr Zr Zr Zr Zr Zr Zr Zr Zr Zr Zr Zr Zr Zr Zr Te Te Mo Te Te Mo Mo Mo Mo Te Te Mo Te Te Te Te Mo Te Te Mo Mo Mo Mo Te Te Mo Te Te Te Te Mo Te Te Mo Mo Mo Mo Te Te Mo Te Te Te Te Mo Te Te Mo Mo Mo Mo Te Te Mo Te Te", "substrate_atoms": 60, "positions_from_the_learned_potential_A": [[3.22, 3.86, 7.2], [1.6, 1.29, 8.09], [1.61, 3.86, 9.89], [9.7, 1.29, 10.8], [3.24, 3.86, 12.65], [1.62, 1.28, 13.59], [1.66, 3.91, 15.44], [0.09, 1.44, 16.34], [3.29, 3.76, 18.15], [1.78, 0.72, 19.43], [3.22, 9.0, 7.2], [1.6, 6.43, 8.09], [1.61, 9.0, 9.89], [9.7, 6.43, 10.8], [3.24, 9.0, 12.65], [1.62, 6.43, 13.59], [1.63, 8.97, 15.47], [9.69, 6.47, 16.46], [3.46, 8.94, 18.02], [1.18, 7.36, 19.32], [6.46, 3.86, 7.2], [4.84, 1.29, 8.09], [4.85, 3.86, 9.89], [3.23, 1.29, 10.8], [6.47, 3.86, 12.65], [4.85, 1.28, 13.59], [4.91, 3.79, 15.45], [3.19, 1.26, 16.36], [6.53, 3.81, 18.2], [4.88, 1.35, 19.0], [6.46, 9.0, 7.2], [4.84, 6.43, 8.09], [4.85, 9.0, 9.89], [3.23, 6.43, 10.8], [6.47, 9.0, 12.65], [4.85, 6.43, 13.59], [4.84, 8.99, 15.36], [3.23, 6.37, 16.45], [6.43, 8.86, 18.27], [4.72, 6.32, 19.46], [9.69, 3.86, 7.2], [8.08, 1.29, 8.09], [8.08, 3.86, 9.89], [6.47, 1.29, 10.8], [9.71, 3.86, 12.65], [8.09, 1.28, 13.59], [8.11, 3.89, 15.56], [6.56, 1.21, 16.4], [0.24, 4.08, 18.41], [8.48, 1.49, 19.06], [9.69, 9.0, 7.2], [8.08, 6.43, 8.09], [8.08, 9.0, 9.89], [6.47, 6.43, 10.8], [9.71, 9.0, 12.65], [8.09, 6.43, 13.59], [8.1, 8.98, 15.35], [6.37, 6.4, 16.42], [9.46, 9.23, 17.87], [7.92, 6.43, 19.16], [9.55, 1.66, 33.12], [3.3, 3.43, 32.45], [0.68, 4.06, 32.12], [7.72, 4.75, 32.15], [1.22, 6.61, 31.28], [1.56, 1.87, 30.96], [8.65, 2.5, 30.67], [2.26, 4.26, 30.05], [9.29, 4.92, 29.8], [9.68, 0.19, 29.5], [3.14, 2.04, 28.64], [0.5, 2.74, 28.54], [7.57, 3.41, 28.33], [1.35, 5.26, 27.67], [0.24, 1.55, 25.98], [3.75, 3.38, 25.38], [1.13, 4.07, 25.09], [8.23, 4.79, 24.95], [1.76, 6.62, 24.25], [2.01, 1.89, 23.87], [9.11, 2.6, 23.56], [2.77, 4.31, 23.03], [0.21, 4.99, 22.72], [0.45, 0.28, 22.29], [3.72, 2.13, 21.59], [1.02, 2.8, 21.41], [8.11, 3.72, 20.92], [2.16, 5.09, 20.51], [4.7, 6.8, 33.12], [8.15, 8.57, 32.45], [5.53, 9.2, 32.12], [2.86, 9.89, 32.15], [6.07, 1.47, 31.28], [6.41, 7.01, 30.96], [3.8, 7.64, 30.67], [7.11, 9.4, 30.05], [4.44, 10.06, 29.8], [4.83, 5.33, 29.5], [7.99, 7.18, 28.64], [5.36, 7.88, 28.54], [2.71, 8.55, 28.33], [6.21, 0.12, 27.67], [5.09, 6.69, 25.98], [8.62, 8.57, 25.43], [5.96, 9.23, 25.13], [3.31, 9.9, 24.98], [6.55, 1.53, 24.23], [6.91, 7.05, 23.94], [4.29, 7.7, 23.6], [7.61, 9.5, 23.1], [4.98, 10.12, 22.76], [5.37, 5.37, 22.38], [8.8, 7.4, 21.73], [6.06, 7.9, 21.53], [3.31, 8.59, 21.06], [6.76, 0.08, 20.72]], "relaxed_positions_A": [[3.22, 3.86, 7.2], [1.6, 1.29, 8.09], [1.61, 3.86, 9.89], [9.7, 1.29, 10.8], [3.24, 3.86, 12.65], [1.62, 1.28, 13.59], [1.68, 3.91, 15.42], [0.01, 1.52, 16.41], [3.37, 3.82, 18.16], [2.03, 0.67, 19.46], [3.22, 9.0, 7.2], [1.6, 6.43, 8.09], [1.61, 9.0, 9.89], [9.7, 6.43, 10.8], [3.24, 9.0, 12.65], [1.62, 6.43, 13.59], [1.69, 8.96, 15.54], [9.63, 6.41, 16.5], [3.79, 8.9, 18.12], [1.33, 7.3, 19.14], [6.46, 3.86, 7.2], [4.84, 1.29, 8.09], [4.85, 3.86, 9.89], [3.23, 1.29, 10.8], [6.47, 3.86, 12.65], [4.85, 1.28, 13.59], [4.89, 3.77, 15.51], [3.12, 1.29, 16.42], [6.85, 3.69, 18.18], [4.93, 1.39, 18.92], [6.46, 9.0, 7.2], [4.84, 6.43, 8.09], [4.85, 9.0, 9.89], [3.23, 6.43, 10.8], [6.47, 9.0, 12.65], [4.85, 6.43, 13.59], [4.88, 9.03, 15.38], [3.21, 6.42, 16.42], [6.66, 8.8, 18.36], [4.92, 6.2, 19.46], [9.69, 3.86, 7.2], [8.08, 1.29, 8.09], [8.08, 3.86, 9.89], [6.47, 1.29, 10.8], [9.71, 3.86, 12.65], [8.09, 1.28, 13.59], [8.07, 3.92, 15.42], [6.64, 1.16, 16.44], [0.35, 3.98, 18.49], [8.82, 1.3, 19.51], [9.69, 9.0, 7.2], [8.08, 6.43, 8.09], [8.08, 9.0, 9.89], [6.47, 6.43, 10.8], [9.71, 9.0, 12.65], [8.09, 6.43, 13.59], [8.2, 9.01, 15.33], [6.34, 6.36, 16.5], [9.58, 9.28, 17.8], [7.99, 6.33, 19.24], [9.6, 1.65, 33.17], [3.34, 3.42, 32.5], [0.72, 4.05, 32.16], [7.76, 4.74, 32.2], [1.26, 6.6, 31.33], [1.6, 1.86, 31.01], [8.7, 2.49, 30.72], [2.3, 4.25, 30.1], [9.34, 4.91, 29.85], [9.73, 0.18, 29.54], [3.18, 2.03, 28.68], [0.55, 2.73, 28.58], [7.61, 3.4, 28.37], [1.4, 5.25, 27.72], [0.28, 1.54, 26.02], [3.78, 3.35, 25.42], [1.14, 4.05, 25.1], [8.23, 4.75, 25.0], [1.77, 6.6, 24.29], [2.05, 1.87, 23.9], [9.15, 2.58, 23.59], [2.79, 4.3, 23.07], [0.23, 4.97, 22.75], [0.47, 0.27, 22.29], [3.78, 2.11, 21.6], [1.09, 2.81, 21.45], [8.13, 3.71, 20.95], [2.25, 5.1, 20.53], [4.74, 6.79, 33.17], [8.2, 8.56, 32.5], [5.58, 9.19, 32.16], [2.91, 9.88, 32.2], [6.12, 1.46, 31.33], [6.46, 7.0, 31.01], [3.84, 7.63, 30.72], [7.16, 9.39, 30.1], [4.48, 10.05, 29.85], [4.87, 5.32, 29.54], [8.04, 7.17, 28.68], [5.4, 7.87, 28.58], [2.76, 8.54, 28.37], [6.25, 0.11, 27.72], [5.14, 6.68, 26.02], [8.64, 8.58, 25.45], [5.97, 9.22, 25.14], [3.3, 9.86, 25.03], [6.57, 1.51, 24.24], [6.94, 7.04, 23.97], [4.29, 7.67, 23.64], [7.63, 9.49, 23.11], [4.97, 10.07, 22.81], [5.39, 5.35, 22.45], [8.79, 7.37, 21.78], [6.03, 7.89, 21.55], [3.28, 8.5, 21.07], [6.68, 0.07, 20.73]], "largest_force_eV_per_A": 0.084}, "run_times": ["structure search with the learned potential PET-MAD and D3 (116 atoms): 271 s on 16 vCPUs (AMD EPYC).", "r²SCAN+rVV10 relaxation of a slab in our DFT code, 3 runs (56 to 116 atoms): 105 to 1,048 s each on 16 vCPUs (Intel Xeon).", "r²SCAN+rVV10 single point of a slab in our DFT code, 3 runs (56 to 116 atoms): 68 to 372 s each on 16 vCPUs (Intel Xeon)."]}